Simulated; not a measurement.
{"formula": "Sc4Bi2PSe", "space_group": "P2/m", "property": "Bader charges", "method": {"name": "r²SCAN, with Bader's analysis of the density", "program": "our DFT code", "known_error": "In our tests on over 100 crystals, our DFT code's and VASP's mean charges of an element differed by 0.01 e in the median, and by about 0.3 e at most, in perchlorates, where our DFT code's match a calculation with all the electrons."}, "notes": ["Sites are numbered by element in the order of the structure's list, and are given only where an element's atoms differ by 0.05 e or more.", "A Bader charge is not an oxidation state: in a salt it's usually smaller, and in an alloy it also counts how the atoms share the space.", "Our own script averages the atoms' charges, and gives any maximum of the density on a bond between two like atoms of a non-metal or metalloid to those atoms.", "Electrons between the atoms, as in an electride, count as an atom's unless the density has a maximum there.", "The values leave out spin–orbit coupling."], "structure": {"cell": {"a": 6.914, "b": 3.985, "c": 7.079, "beta": 108.92}, "sites": [["Sc", "2m", 0.2299, 0, 0.7178], ["Sc", "2n", 0.2474, 0.5, 0.2766], ["Bi", "1a", 0, 0, 0], ["Bi", "1e", 0.5, 0.5, 0], ["P", "1f", 0, 0.5, 0.5], ["Se", "1g", 0.5, 0, 0.5]], "relaxed_in": "r²SCAN", "starting_structure": "a calculated one from the Alexandria database"}, "values": {"mean_charges_e": {"Sc": 1.59, "Bi": -1.47, "P": -1.94, "Se": -1.5}, "charges_of_unlike_sites_e": {"Bi1": -1.49, "Bi2": -1.44}, "mean_basin_volumes_Å3": {"Sc": 11.9, "Bi": 38.0, "P": 30.4, "Se": 30.6}}, "ground_state": {"method": "r²SCAN", "program": "our DFT code", "energy_above_hull_meV_per_atom": 80, "magnetic_order": "none"}, "run_times": {"this_property": ["Our DFT code, r²SCAN single point with Bader charges (8 atoms, 480 k-points): 18 s on 16 vCPUs (AMD EPYC)."]}}